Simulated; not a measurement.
{"formula": "SrCu2Sn2", "space_group": "C2/m", "property": "vacancy", "of": {"defect": "Sn vacancy", "charge": 0}, "method": {"name": "r²SCAN supercell, relaxed in a fixed cell", "program": "dft", "known_error": "In 25 pure metals the vacancy's energy was 0.3 eV from the measured one on average and up to 1.1 eV off; no alloy or metallic compound was checked, and of magnetic compounds only two oxides, whose O vacancies were 0.3 and 0.9 eV too high."}, "notes": ["It is in a supercell of 50 atoms that repeats every 9.7 Å.", "In the compound the chemical potential of Sn is at most its element's, and wherever it is lower, the vacancy costs less by as much.", "The values leave out spin–orbit coupling."], "caution": "The crystal's structure or ground state is in some doubt; see the notes after the results.", "values": {"formation_energy_with_its_atom_put_in_its_element_eV": 1.92, "the_same_with_no_atom_moved_eV": 2.05, "element_as": "grey Sn (space group Fd-3m)", "change_of_net_moment_muB": 0.0}, "structure": {"cell": {"a": 11.261, "b": 4.305, "c": 4.846, "beta": 107.93}, "sites": [["Sr", "2a", 0, 0, 0], ["Cu", "4i", 0.2592, 0, 0.862], ["Sn", "4i", 0.3533, 0, 0.4262]], "relaxed_in": "r²SCAN", "starting_structure": "a calculated one from the Materials Project"}, "ground_state": {"method": "r²SCAN", "program": "dft", "energy_above_hull_meV_per_atom": 0, "magnetic_order": "none"}, "notes_on_the_results": {"notes": ["Relaxing moves the nearest atoms: 4 Cu by 0.02 to 1.60 Å inwards. That counts only the distance from the site, and the whole move is up to 2.25 Å. The distances that shorten by 0.4 Å or more, to under 3.6 Å, are 2 Cu–Cu from 4.07 to 2.45 Å, 1 Cu–Sr from 4.30 to 3.04 Å and 1 Cu–Cu from 4.85 to 2.51 Å.", "A learned potential (PET-OMat) gave DFT its first guess. It also pushed the atoms around this vacancy to look for other minima, and the lowest that it reached in that way led DFT to the form that counts. Such a search can miss a still lower one. Also relaxed: the same site from its first guess, 0.06 eV higher (its largest move is Cu's 0.18 Å).", "The remaining notes are on the crystal's structure and ground state.", "Learned potentials relaxed some other structures of this formula and put them higher, and DFT didn't calculate them, so one may still be lower."]}, "run_times": {"this_property": ["The learned potential PET-OMat, relaxations of a supercell with a vacancy (49 atoms, 1 defect position): 27 s on 16 vCPUs (AMD EPYC).", "r²SCAN relaxation in a fixed cell, 3 runs (20 k-points): from 27 s (50 atoms, 4 steps) to 77 s (49 atoms, 5 steps) on 16 vCPUs, summing to 2.3 min.", "r²SCAN single point, 8 runs: from 37 s (5 atoms, 1,200 k-points) to 4.4 min (49 atoms, 120 k-points) on 16 vCPUs, summing to 13 min.", "r²SCAN single point (5 atoms, 200 k-points): 12 s on 4 vCPUs (Intel Xeon).", "Together these used 4.2 vCPU-hours.", "Its runs, timed or not, include those on the perfect crystal, but not any shared ones behind its element's energy."]}}